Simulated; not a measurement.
{"formula": "Y2Pd5Ga5", "space_group": "Pmmm", "property": "relaxed structure and formation energy", "method": {"name": "r²SCAN", "program": "dft", "known_error": "On alloys and other crystals with few anions or none in our tests, it missed measured formation enthalpies by 0.05 eV per atom and volumes by 1.5% on average. Its competing phases and elements may have used any of our builds. Put on one zero, their energies agreed within 0.13 meV per atom in nine of ten, but about one magnetic run in fifty ended in another state."}, "notes": ["A learned potential took the relaxation's first steps, and DFT finished it. No distortion of lower symmetry was looked for, except any that an order of spins or orbitals brings, so the crystal may be unstable against one.", "The hull is built from a list of measured and predicted phases of these elements, in the same method. Most of those were relaxed by a learned potential and then loosely by DFT, which in a few left the potential's cell as it was.", "In our tests the cohesive energies of 22 transition metals missed by 0.4 eV per atom on average, and a compound carries its elements' errors in proportion.", "The states at the Fermi level are averaged over about 0.1 eV.", "A label such as Y1 counts that element's sites, in the structure's order.", "The formation energy is relative to hcp Y (ferromagnetic in r²SCAN, unlike the real metal; the moments lower that metal by about 40 meV per Y atom), fcc Pd (ferromagnetic in r²SCAN, unlike the real metal; the moments lower that metal by about 10 meV per Pd atom) and α-Ga.", "Our list of phases has no other structure of this formula, so none was compared."], "structure": {"cell": {"a": 4.279, "b": 5.263, "c": 9.256}, "sites": [["Y", "1a", 0, 0, 0], ["Y", "1g", 0, 0.5, 0.5], ["Pd", "1d", 0.5, 0, 0.5], ["Pd", "2q", 0, 0, 0.3119], ["Pd", "2r", 0, 0.5, 0.1636], ["Ga", "1f", 0.5, 0.5, 0], ["Ga", "4v", 0.5, 0.2543, 0.2621]], "relaxed_in": "r²SCAN", "before_relaxation": {"source": "a calculated one from the Alexandria database", "space_group": "Pmmm", "cell": {"a": 4.307, "b": 5.317, "c": 9.365}, "sites": [["Y", "1a", 0, 0, 0], ["Y", "1g", 0, 0.5, 0.5], ["Pd", "1d", 0.5, 0, 0.5], ["Pd", "2q", 0, 0, 0.3112], ["Pd", "2r", 0, 0.5, 0.163], ["Ga", "1f", 0.5, 0.5, 0], ["Ga", "4v", 0.5, 0.254, 0.2635]]}}, "values": {"formation_energy_eV_per_atom": -0.797, "energy_above_hull_meV_per_atom": 27, "cohesive_energy_eV_per_atom": 4.38, "band_gap_eV": 0.0, "states_at_fermi_level_per_eV_per_atom": 0.47, "unenhanced_sommerfeld_coefficient_mJ_per_K2_per_mol_of_atoms": 1.11, "density_g_per_cm3": 8.43, "volume_Å3_per_atom": 17.37, "magnetic_order": "none", "dimensions_of_bonding": 3, "is_polar": false, "nearest_neighbours_Å": {"Pd–Ga": 2.57, "Y–Pd": 2.89}, "neighbours": {"Y1": "6 Pd (2 at 2.89 and 4 at 3.04 Å) and 12 Ga (4 at 3.39 and 8 at 3.50 Å)", "Y2": "10 Pd (2 at 3.11, 4 at 3.16 and 4 at 3.39 Å) and 8 Ga at 3.33 Å", "Pd1": "4 Ga at 2.58 Å, 4 Pd at 2.76 Å and 4 Y at 3.39 Å", "Pd2": "4 Ga at 2.57 Å, 4 Pd (2 at 2.76 and 2 at 2.97 Å) and 3 Y (1 at 2.89 and 2 at 3.16 Å)", "Pd3": "6 Ga (2 at 2.62 and 4 at 2.66 Å), 3 Pd (2 at 2.97 and 1 at 3.03 Å) and 3 Y (2 at 3.04 and 1 at 3.11 Å)", "Ga1": "4 Pd at 2.62 Å, 4 Ga at 2.75 Å and 4 Y at 3.39 Å [distorted icosahedron]", "Ga2": "5 Pd (2 at 2.57, 1 at 2.58 and 2 at 2.66 Å), 3 Ga (1 at 2.59, 1 at 2.68 and 1 at 2.75 Å) and 4 Y (2 at 3.33 and 2 at 3.50 Å) [icosahedron]"}, "lowest_mixture_of_other_formulas": [{"formula": "Y2Pd3Ga5", "space_group": "Ibam", "share_of_atoms": 0.463, "formation_energy_eV_per_atom": -0.82, "structure_is_from": "Alexandria"}, {"formula": "YPd3Ga2", "space_group": "P6_3/mmc", "share_of_atoms": 0.333, "formation_energy_eV_per_atom": -0.853, "structure_is_from": "Alexandria"}, {"formula": "YPd6Ga4", "space_group": "P-6m2", "share_of_atoms": 0.204, "formation_energy_eV_per_atom": -0.785, "structure_is_from": "Alexandria"}], "energy_above_that_mixture_meV_per_atom": 27}, "notes_on_the_results": {"notes": ["The relaxed crystal is itself among the listed phases, one from Alexandria.", "No lower state came from starting with parallel spins."]}, "run_times": {"relaxation_and_ground_state": ["The learned potential PET-MAD, first guess at the structure, which DFT may not use (12 atoms): 10 s on 4 vCPUs (Intel Xeon).", "r²SCAN single point, 5 runs (12 atoms): from 15 s (168 k-points, spin-polarised, light settings) to 22 s (432 k-points) on 4 vCPUs, summing to 89 s.", "r²SCAN relaxation, 2 runs (12 atoms): 12 s (180 k-points, 6 steps) and 85 s (432 k-points, 4 steps) on 4 vCPUs.", "r²SCAN single point with band energies (12 atoms, 210 k-points, bands at 210 k-points): 3 s on one H100 GPU.", "Together these used 13 vCPU-minutes and 3 s of an H100."]}}